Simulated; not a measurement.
{"formula": "Tl3CeSb2Se6", "space_group": "C2/m", "property": "Bader charges", "method": {"name": "r²SCAN+rVV10, with Bader's analysis of the density", "program": "our DFT code", "known_error": "In our tests on over 100 crystals, our DFT code's and VASP's mean charges of an element differed by 0.01 e in the median, and by about 0.3 e at most, in perchlorates, where our DFT code's match a calculation with all the electrons."}, "notes": ["A Bader charge is not an oxidation state: in a salt it's usually smaller, and in an alloy it also counts how the atoms share the space.", "Our own script averages the atoms' charges, and gives any maximum of the density on a bond between two like atoms of a non-metal or metalloid to those atoms.", "The values leave out spin–orbit coupling.", "The remaining notes are on the crystal's structure and ground state.", "r²SCAN leaves the 4f electron of trivalent Ce at the Fermi level, which can make an insulator a metal. A partly filled 4f shell has several states in r²SCAN, and a calculation can end in one that is up to 0.1 eV per atom above the lowest.", "The ground state's two gaps alone don't show whether spin–orbit coupling has inverted the bands.", "Beside the open 4f shell of trivalent Ce, Eu or Yb, the gap in r²SCAN+rVV10 usually opens at the 4f levels, and was 4 to 8 times too narrow in our tests on five oxides.", "With spin–orbit coupling a gap in r²SCAN+rVV10 is usually too narrow, unless the bands are inverted, so it needn't be nearer the real one than the gap without.", "r²SCAN+rVV10 can choose the wrong magnetic order, or give one to a crystal that really has none."], "caution": "The crystal's structure or ground state is in some doubt; see the notes after the results.", "structure": {"cell": {"a": 7.329, "b": 12.662, "c": 7.928, "beta": 107.86}, "sites": [["Tl", "2a", 0, 0, 0], ["Tl", "4g", 0, 0.3366, 0], ["Ce", "2d", 0, 0.5, 0.5], ["Sb", "4h", 0, 0.1663, 0.5], ["Se", "4i", 0.2266, 0, 0.7087], ["Se", "8j", 0.2428, 0.3292, 0.714]], "relaxed_in": "r²SCAN+rVV10", "starting_structure": "a calculated one from the Alexandria database"}, "values": {"mean_charges_e": {"Tl": 0.54, "Ce": 1.77, "Sb": 1.04, "Se": -0.91}, "mean_basin_volumes_Å3": {"Tl": 30.7, "Ce": 21.5, "Sb": 22.5, "Se": 31.9}}, "ground_state": {"method": "r²SCAN+rVV10", "program": "our DFT code", "energy_above_hull_meV_per_atom": 8, "magnetic_order": "ferromagnetic", "kind_of_order_is_decided_in_this_method": false}, "notes_on_the_results": {"notes": ["The remaining notes are on the crystal's structure and ground state.", "The magnetic order is undecided, since the lowest states are too close to rank with confidence. The spins lie 7.3 Å or more apart and hardly couple, so they would be paramagnetic at all but the lowest temperatures."]}, "run_times": {"this_property": ["Our DFT code, r²SCAN+rVV10 single point with Bader charges (12 atoms, 120 k-points, spin-polarised): 63 s on 16 vCPUs (Intel Xeon)."]}}